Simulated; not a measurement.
{"formula": "C18H20CuN2O4", "space_group": "P-1", "property": "magnetic ground state among collinear orders", "method": {"name": "r²SCAN+rVV10", "program": "dft", "known_error": "On insulators without a U in our tests, it told rightly whether a magnet has a net moment or is an antiferromagnet in 124 of 135, missed measured ordered moments by 0.4 μB on average, and gave an order to 9 of 22 that really have none. Its competing phases and elements may have used any of our builds. Put on one zero, their energies agreed within 0.13 meV per atom in nine of ten, but about one magnetic run in fifty ended in another state."}, "notes": ["The moments are spins alone, and a site's is that within a sphere whose radius is about 0.4 of its atom's shortest bond.", "A label such as O1 counts that element's sites, in the structure's order.", "r²SCAN binds monovalent Cu in oxides too weakly against divalent Cu and the metal, by about 0.1 eV for each Cu atom in our test against measurement. So it makes Cu₂O unstable against CuO and Cu, though the real one is stable.", "Without a U, the gap in r²SCAN+rVV10 of a compound with moments on an open d shell can be several times too narrow."], "caution": "Some of these results are doubtful; see the notes after them.", "structure": {"cell": {"a": 6.2, "b": 7.882, "c": 8.506, "alpha": 71.92, "beta": 79.29, "gamma": 86.71}, "sites": [["N", "2i", 0.216, 0.9023, 0.8538], ["H", "2i", 0.0157, 0.5367, 0.3408], ["H", "2i", 0.0694, 0.5661, 0.1232], ["H", "2i", 0.0383, 1.0128, 0.6987], ["H", "2i", 0.0851, 0.62, 0.7378], ["H", "2i", 0.2389, 0.3504, 0.0387], ["H", "2i", 0.2756, 0.176, 0.2649], ["H", "2i", 0.3159, 0.7962, 0.4442], ["H", "2i", 0.3326, 0.3658, 0.5265], ["H", "2i", 0.4427, 0.3575, 0.2474], ["H", "2i", 0.4892, 0.1424, 0.3832], ["Cu", "1a", 0, 0, 0], ["C", "2i", 0.0544, 0.4777, 0.763], ["C", "2i", 0.2614, 0.3708, 0.7819], ["C", "2i", 0.3364, 0.8168, 0.1857], ["C", "2i", 0.3372, 0.317, 0.9333], ["C", "2i", 0.3888, 0.3272, 0.646], ["C", "2i", 0.4035, 0.8257, 0.8783], ["C", "2i", 0.4151, 0.7628, 0.3385], ["C", "2i", 0.4423, 0.2142, 0.2635], ["C", "2i", 0.4643, 0.7761, 0.0443], ["O", "2i", 0.1492, 0.9037, 0.1822], ["O", "2i", 0.173, 0.9389, 0.6922]], "relaxed_in": "r²SCAN+rVV10", "starting_structure": "a measured one from the Crystallography Open Database"}, "values": {"magnetic_order": "ferromagnetic", "kind_of_order_is_decided_in_this_method": false, "net_moment_μB_per_formula_unit": 1.0, "magnetisation_T": 0.03, "site_moments_μB": {"N": 0.05, "Cu": 0.64, "O1": 0.07}, "list_of_orders": [{"order": "spins opposed in all of the Cu–Cu pairs at 6.20 Å, all at 7.88 Å and all at 8.51 Å", "energy_meV_per_magnetic_atom": -0.2}, {"order": "spins opposed in all of the Cu–Cu pairs at 6.20 Å, none at 7.88 Å and none at 8.51 Å", "energy_meV_per_magnetic_atom": -0.2}, {"order": "spins opposed in all of the Cu–Cu pairs at 6.20 Å, none at 7.88 Å and all at 8.51 Å", "energy_meV_per_magnetic_atom": -0.2}, {"order": "spins opposed in all of the Cu–Cu pairs at 6.20 Å, all at 7.88 Å and none at 8.51 Å", "energy_meV_per_magnetic_atom": -0.1}, {"order": "parallel spins", "energy_meV_per_magnetic_atom": 0}]}, "ground_state": {"method": "r²SCAN+rVV10", "program": "dft", "energy_above_hull_meV_per_atom": 229}, "notes_on_the_results": {"notes": ["By their coarse meshes of k-points, the list's energies can be several meV off.", "The lowest orders that were compared lie within 1 meV per magnetic atom of each other, so in this method the crystal would order only below about 10 K, if at all, unless other pairs of spins couple more strongly.", "The magnetic order is undecided, since the lowest states are too close to rank with confidence. One of them has opposed spins and no net moment, and the values are for another.", "No state is clearly lower than this one, of those found from nine collinear starts. The list's distances and energies, per Cu, are from rougher runs with fewer k-points, on the structure relaxed from parallel spins. With the full k-points, and relaxed only where that promised a gain, the best other state lies 0.2 meV per Cu lower. That is so slight that parallel spins are shown by convention. The gap depends on the order: in r²SCAN+rVV10 and on the same k-points, another state, with opposed spins and no net moment, has a gap that is 0.06 eV wider. The list leaves out further states, from −0.1 up."]}}